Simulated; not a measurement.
{"formula": "Li2Tl3Br5", "space_group": "Immm", "property": "orbital make-up of the electronic states", "method": {"name": "r²SCAN+rVV10, with Löwdin's projections of the states", "program": "our DFT code", "known_error": "In our tests on 61 crystals, our DFT code and VASP agreed within 0.05 eV on a centre and 1 point on a share nine times in ten, but another choice of orbitals often changes a share by 10 to 60% of itself, and typically moves a centre by 0.1 eV, or by 0.3 for an early metal's d and 0.7 for a metal's p."}, "notes": ["Our DFT code projects the states on free atoms' orbitals, made orthogonal by Löwdin's method, and our own script averages over energy, so counts and shares are approximate.", "A shell's centre is the mean energy of the middle 80% of its filled states, over all its element's atoms, and its marks are the means around their 10% and 90% points. Its count includes its share of the bonds, so a formally empty shell has one too.", "Energies are from the valence-band top, and states are counted down to −17 eV. A shell may have gaps between its marks, so its centre is a mean and needn't be a level. Weight in a distant band can pull a mark far out, and the centre too.", "The shares of the highest filled and the lowest empty state are means over any states that are degenerate with them. Those within 0.3 eV can differ, since a flatter band nearby can outweigh that state.", "The rest of the states lies in shells that aren't named, such as most elements' outer s, or in no orbital, as between the atoms. Most metals' empty p shells aren't projected on, so their neighbours' counts and shares take in part of that weight.", "These states are calculated without spin–orbit coupling, which would split Br 4p and Tl 6p.", "The remaining notes are on the crystal's structure and ground state.", "Without spin–orbit coupling, the gap in r²SCAN+rVV10 of a halide of Tl or Pb is typically about 10% too narrow.", "With spin–orbit coupling a gap in r²SCAN+rVV10 is usually too narrow, so it needn't be nearer the real one than the gap without."], "values": {"filled_shells": {"Tl 6s": {"electrons_per_atom": 1.9, "centre_eV": -3.65, "lower_mark_eV": -5.1, "upper_mark_eV": -0.6}, "Tl 6p": {"electrons_per_atom": 0.8, "centre_eV": null, "lower_mark_eV": null, "upper_mark_eV": -1.3}, "Br 4p": {"electrons_per_atom": 5.5, "centre_eV": -1.67, "lower_mark_eV": -3.3, "upper_mark_eV": -0.7}}, "shares_within_0.3_eV_of_the_valence_band_top_percent": {"Br 4p": 73, "Tl 6s": 25, "Tl 6p": 1, "the rest": 1}, "shares_within_0.3_eV_of_the_conduction_band_bottom_percent": {"Tl 6p": 84, "Br 4p": 5, "Tl 6s": 1, "the rest": 10}, "shares_of_the_highest_filled_state_percent": {"Br 4p": 66, "Tl 6s": 33, "the rest": 1}, "shares_of_the_lowest_empty_state_percent": {"Tl 6p": 99, "the rest": 1}}, "structure": {"cell": {"a": 4.065, "b": 5.531, "c": 24.725}, "sites": [["Li", "4i", 0, 0, 0.2162], ["Tl", "2b", 0, 0.5, 0.5], ["Tl", "4i", 0, 0, 0.3879], ["Br", "2d", 0.5, 0, 0.5], ["Br", "4i", 0, 0, 0.113], ["Br", "4j", 0.5, 0, 0.279]], "relaxed_in": "r²SCAN+rVV10", "starting_structure": "a calculated one, made by putting other elements into a structure from the Materials Project or the Crystallography Open Database and relaxing it with the learned potential PET-OMat"}, "ground_state": {"method": "r²SCAN+rVV10", "program": "our DFT code", "energy_above_hull_meV_per_atom": 16, "magnetic_order": "none"}, "notes_on_the_results": {"notes": ["Part of Tl 6p lies far down, among the s bands, which pull its lower mark down to −13.9 eV, and can pull its centre too, which comes out at −4.20 eV, so neither is given as a value.", "The remaining notes are on the crystal's structure and ground state.", "The crystal's relaxation began in space group Imm2 with 10 atoms in the primitive cell, and ended within 0.03 Å of the higher symmetry of space group Immm."]}, "run_times": {"this_property": ["Our DFT code, r²SCAN+rVV10 single point with density of states (10 atoms, 6×6×6 k-mesh, 14×14×14 k-mesh for the density of states): 95 s on 16 vCPUs (Intel Xeon)."]}}